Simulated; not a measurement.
{"formula": "CsSnI3", "space_group": "Pnma", "property": "an insulator's quasiparticle gap, with spin–orbit coupling", "method": {"name": "G₀W₀ with spin–orbit coupling, starting from the crystal as relaxed in r²SCAN+rVV10", "program": "dft", "run_in": "G₀W₀ with spin–orbit coupling", "as_run": ["G₀W₀ from r²SCAN, by the DFT code, on the structure that r²SCAN+rVV10 relaxed in the DFT code, with the screening's full dependence on frequency and without phonons. Each band edge is then moved as spin–orbit coupling moves it in r²SCAN."], "by_quantity": ["band gap, least direct gap: G₀W₀ from r²SCAN, plus r²SCAN's shift by spin–orbit coupling"], "in_general": "One step of many-body perturbation theory corrects the band edges, usually r²SCAN's. With elements beyond Ni, each then moves as spin–orbit coupling moves it in r²SCAN. Excitons and phonons are left out. On 23 heavy-atom crystals it missed measured gaps by 0.2 eV on average and 0.9 at worst, mostly too wide. Beyond those, CsF's was 0.8 too narrow. Copper's filled d levels make gaps about 1 eV too narrow, probably partly because our basis is incomplete. The DFT code calculates the quasiparticle levels, and r²SCAN's with and without the coupling. Our own scripts extrapolate the first in plane waves and k-points, interpolate them onto the crystal's denser bands, and add the coupling's effect.", "caveats": ["No parameter was fitted to measurement, but r²SCAN is G₀W₀'s usual start here because it came nearest to measured gaps in tests, which may have included this crystal.", "Two forms have this group. This is the yellow one, and the black perovskite is calculated apart."]}, "notes": ["G₀W₀ from r²SCAN, by the DFT code, on the structure that r²SCAN+rVV10 relaxed in the DFT code, with the screening's full dependence on frequency and without phonons. Each band edge is then moved as spin–orbit coupling moves it in r²SCAN."], "structure": {"cell": {"a": 10.393, "b": 4.711, "c": 17.707}, "sites": [["Cs", "4c", 0.0856, 0.25, 0.1694], ["Sn", "4c", 0.3442, 0.25, 0.9383], ["I", "4c", 0.204, 0.25, 0.791], ["I", "4c", 0.3349, 0.25, 0.4993], ["I", "4c", 0.4678, 0.25, 0.1183]], "relaxed_in": "r²SCAN+rVV10", "starting_structure": "a measured one from the Crystallography Open Database"}, "values": {"band_gap_by_G₀W₀_plus_r²SCAN's_shift_by_spin–orbit_coupling_in_eV": 3.23, "least_direct_gap_by_G₀W₀_plus_r²SCAN's_shift_by_spin–orbit_coupling_in_eV": 3.28, "excess_of_the_least_direct_gap_over_the_band_gap_by_G₀W₀_plus_r²SCAN's_shift_by_spin–orbit_coupling_in_eV": 0.05}, "notes_on_the_results": {"notes": ["Band gap in G₀W₀, with spin–orbit coupling: 3.23 eV, indirect, from a point near k = (0, 0.17, 0) to the zone-boundary point k = (0.5, 0, 0). The least direct gap is 3.28 eV, at a point near k = (0.34, 0, 0). Other k-points, in another valley or along a flat band, lie so near an edge in energy that whether the gap is direct is too close to tell. Taken at face value, the conduction band is 0.04 eV higher at Γ than at the zone-boundary point k = (0.5, 0, 0). Here k is in the reciprocal axes of the conventional cell. Without the coupling the band gap is 3.37 eV. The steps and the error that follow are of that gap.", "In r²SCAN without rVV10, G₀W₀'s two edge states lie 2.33 eV apart. With bare exact exchange in place of r²SCAN's exchange and correlation they would lie 7.5 eV apart, so screening takes back 4.1 eV. The quasiparticles' weights Z are 0.78 at the top and 0.80 at the bottom.", "Convergence: 20 k-points, with the screening and the empty bands cut off at 100 eV, give an unconverged 3.24 eV. Extrapolating the mesh, from 8 and 20 points, changes that by 0.00 eV. Extrapolating the basis, by runs with harder PAW files and cutoffs of up to 260 eV on a coarser mesh, and by a remainder that is fitted to higher cutoffs in small cells, changes it by +0.14 eV. The numerical error is about ±0.06 eV, mostly from the basis."], "on_the_method": {"caveats": ["The numerical error is about ±0.06 eV, mostly from the basis."], "uncertainty_of_the_calculation": {"band gap": "0.06 eV"}}}, "run_times": {"this_calculation": ["G₀W₀@r²SCAN quasiparticle energies with their ground state, 3 runs (20 atoms): from 42 s (2 k-points, 2,117 bands, 100 eV screening cutoff) to 86 s (2 k-points, 2,282 bands, 105 eV screening cutoff) on 16 vCPUs, summing to 3.2 min.", "G₀W₀@r²SCAN quasiparticle energies with their ground state, 4 runs (20 atoms): from 81 s (8 k-points, 2,117 bands, 100 eV screening cutoff) to 9.0 min (2 k-points, 8,417 bands, 260 eV screening cutoff) on 60 vCPUs (AMD EPYC), summing to 20 min.", "r²SCAN+rVV10 single point with band energies, 2 runs (20 atoms, 12 k-points): 24 s (bands at 2 k-points) and 28 s (bands at 5 k-points) on 4 vCPUs (Intel Xeon).", "r²SCAN+rVV10 single point with band energies (20 atoms, 12 k-points, bands at 8 k-points): 17 s on 16 vCPUs (Intel Xeon).", "r²SCAN single point, 2 runs (20 atoms): 14 s (12 k-points) and 76 s (48 k-points) on 4 vCPUs.", "r²SCAN single point with band energies, 2 runs (20 atoms, 12 k-points): 13 s (bands at 19 k-points) and 70 s (bands at 37 k-points) on 16 vCPUs.", "r²SCAN single point with band energies, 2 runs (20 atoms, 12 k-points): 26 s (bands at 5 k-points) and 30 s (bands at 7 k-points) on 4 vCPUs (Intel Xeon).", "r²SCAN+SOC single point with band energies (20 atoms, 12 k-points, with a search for the band edges over many further k-points): 33 s on 16 vCPUs (AMD EPYC).", "Together these used 22 vCPU-hours."]}}